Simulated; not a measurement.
{"formula": "BaCaIrGa", "space_group": "R3m", "property": "relaxed structure and formation energy", "method": {"name": "r²SCAN+rVV10", "program": "our DFT code", "known_error": "On layered crystals in our tests, it missed measured formation enthalpies by 0.08 eV per atom and volumes by 1.9% on average. Its competing phases and elements may have used any of our builds. Put on one zero, their energies agreed within 0.13 meV per atom in nine of ten, but about one magnetic run in fifty ended in another state."}, "notes": ["A learned potential took the relaxation's first steps, and DFT finished it. No distortion of lower symmetry was looked for, except any that an order of spins or orbitals brings, so the crystal may be unstable against one.", "The hull is built from a list of measured and predicted phases of these elements, in the same method. Most of those were relaxed by a learned potential and then loosely by DFT, which in a few left the potential's cell as it was.", "In our tests the cohesive energies of 22 transition metals missed by 0.4 eV per atom on average, and a compound carries its elements' errors in proportion.", "The states at the Fermi level are averaged over about 0.1 eV.", "The formation energy is relative to bcc Ba, fcc Ca, fcc Ir and α-Ga.", "Our list of phases has no other structure of this formula, so none was compared."], "structure": {"cell": {"a": 4.308, "c": 23.859}, "sites": [["Ba", "3a", 0, 0, 0], ["Ca", "3a", 0, 0, 0.169], ["Ir", "3a", 0, 0, 0.7595], ["Ga", "3a", 0, 0, 0.4278]], "relaxed_in": "r²SCAN+rVV10", "before_relaxation": {"source": "a calculated one from the Alexandria database", "space_group": "R3m", "cell": {"a": 4.386, "c": 23.602}, "sites": [["Ba", "3a", 0, 0, 0], ["Ca", "3a", 0, 0, 0.1689], ["Ir", "3a", 0, 0, 0.7608], ["Ga", "3a", 0, 0, 0.4283]]}}, "values": {"formation_energy_eV_per_atom": -0.457, "energy_above_hull_meV_per_atom": 61, "cohesive_energy_eV_per_atom": 4.22, "band_gap_eV": 0.0, "states_at_fermi_level_per_eV_per_atom": 0.6, "unenhanced_sommerfeld_coefficient_mJ_per_K2_per_mol_of_atoms": 1.42, "density_g_per_cm3": 5.71, "volume_Å3_per_atom": 31.96, "magnetic_order": "none", "formation_energy_with_spin_orbit_eV_per_atom": -0.446, "band_gap_with_spin_orbit_eV": 0.0, "states_at_fermi_level_with_spin_orbit_per_eV_per_atom": null, "dimensions_of_bonding": 2, "is_polar": true, "nearest_neighbours_Å": {"Ir–Ga": 2.49, "Ca–Ga": 3.06, "Ba–Ir": 3.33}, "neighbours": {"Ba": "3 Ir at 3.33 Å, 3 Ga at 3.36 Å, 1 Ca at 4.03 Å and 6 Ba at 4.31 Å", "Ca": "3 Ga at 3.06 Å and 3 Ir at 3.08 Å", "Ir": "3 Ga at 2.49 Å, 3 Ca at 3.08 Å and 3 Ba at 3.33 Å", "Ga": "3 Ir at 2.49 Å, 3 Ca at 3.06 Å and 3 Ba at 3.36 Å"}, "lowest_mixture_of_other_formulas": [{"formula": "Ca6Ir5Ga7", "space_group": "P6_3/mcm", "share_of_atoms": 0.45, "formation_energy_eV_per_atom": -0.68, "structure_is_by_analogy": true}, {"formula": "Ba6Ir", "space_group": "Pnma", "share_of_atoms": 0.292, "formation_energy_eV_per_atom": -0.159, "structure_is_from": "Alexandria"}, {"formula": "Ca3Ir2Ga3", "space_group": "Pnma", "share_of_atoms": 0.133, "formation_energy_eV_per_atom": -0.671, "structure_is_from": "the Materials Project"}, {"formula": "Ca2Ir2Ga", "space_group": "Immm", "share_of_atoms": 0.125, "formation_energy_eV_per_atom": -0.602, "structure_is_from": "OQMD"}], "energy_above_that_mixture_meV_per_atom": 61}, "notes_on_the_results": {"notes": ["The values with spin–orbit coupling rest on a further run, with no atom moved. All the others leave it out. In our tests on six compounds, our DFT code and VASP differed by 0.01 eV per atom on average in the coupling's effect on the formation energy. The states vary steeply with energy near the Fermi level, so their average can be far from the density at that level itself.", "The strongest bonds, judged by their lengths, form layers, and the shortest contact between those is Ba–Ca at 4.64 Å.", "No moments survive from a start with parallel spins. The first, coarse run had moments, which died in the relaxation."]}, "run_times": {"relaxation_and_ground_state": ["The learned potential PET-MAD, first guess at the structure, which DFT may not use (4 atoms): 26 s on 4 vCPUs (Intel Xeon).", "Our DFT code, r²SCAN+rVV10 single point, 3 runs (4 atoms): from 6 s (256 k-points, light settings) to 16 s (81 k-points, spin-polarised) on 4 vCPUs (AMD EPYC), summing to 34 s.", "Our DFT code, r²SCAN+rVV10 relaxation, 2 runs (4 atoms): 18 s (338 k-points, spin-polarised, 5 steps) and 27 s (2,048 k-points, 6 steps) on 16 vCPUs (AMD EPYC).", "Our DFT code, r²SCAN+rVV10 single point with band energies (4 atoms, 392 k-points, bands at 180 k-points): 17 s on 4 vCPUs (AMD EPYC).", "Our DFT code, r²SCAN+rVV10 single point with density of states (4 atoms, 1,323 k-points): 11 s on 16 vCPUs (AMD EPYC).", "Our DFT code, r²SCAN+rVV10+SOC single point with density of states (4 atoms, 1,323 k-points): 26 s on 16 vCPUs (AMD EPYC).", "Together these used 27 vCPU-minutes."]}}